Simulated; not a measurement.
{"formula": "Mn2ZrGe4O12", "space_group": "P4/nbm", "property": "electric field gradients and quadrupole couplings", "method": {"name": "r²SCAN+U (U = 1.7 eV on Mn)", "program": "dft", "known_error": "In our tests on 74 crystals, none a known magnet or with a U, 83 quadrupole couplings lay typically 10% from the measured ones, but small ones can be far off, and in four salts with nearly degenerate d orbitals Fe's Mössbauer splittings were mostly 1.6 to 3 times too large."}, "notes": ["The gradients are for atoms at rest. Vzz is the tensor's principal value of largest size. A coupling is the size of eQVzz/h, for the isotope's tabulated quadrupole moment Q (Stone, IAEA, INDC(NDS)-0833, 2021). A site's number counts its element's sites in the structure's order.", "The gradients are those of the magnetic state, whose order, uneven filling of the orbitals or slight distortion can give a site a gradient or an asymmetry that the structure's symmetry forbids. Where it makes a site's atoms differ, the largest is given. An NQR line leaves out the hyperfine field of that order, which would split it.", "The remaining notes are on the crystal's structure and ground state.", "In our tests on oxides of divalent Mn or Ni, the gap in r²SCAN with a U was mostly too narrow, by up to 1.8 eV.", "r²SCAN+U can choose the wrong magnetic order, or give one to a crystal that really has none."], "caution": "Some of these results are doubtful; see the notes after them.", "values": {"sites": {"Mn": {"Vzz_1e21_V_per_m2": 7.52, "asymmetry": 0.41, "Vzz_axis": "at 84° to its shortest bond (to O)", "isotope": "55Mn", "quadrupole_coupling_size_MHz": 60.0, "highest_NQR_line_MHz": 17.4}, "Zr": {"Vzz_1e21_V_per_m2": 6.9, "asymmetry": 0.0, "isotope": "91Zr", "quadrupole_coupling_size_MHz": 29.4, "highest_NQR_line_MHz": 8.81}, "Ge": {"Vzz_1e21_V_per_m2": -7.89, "asymmetry": 0.51, "isotope": "73Ge", "quadrupole_coupling_size_MHz": 37.4, "highest_NQR_line_MHz": 6.1}, "O1": {"Vzz_1e21_V_per_m2": 10.3, "asymmetry": 0.86, "isotope": "17O", "quadrupole_coupling_size_MHz": 6.39, "highest_NQR_line_MHz": 1.73}, "O2": {"Vzz_1e21_V_per_m2": 9.75, "asymmetry": 0.57, "isotope": "17O", "quadrupole_coupling_size_MHz": 6.04, "highest_NQR_line_MHz": 1.72}}}, "structure": {"origin_choice": 2, "cell": {"a": 9.684, "c": 4.866}, "sites": [["Mn", "4e", 0, 0, 0], ["Zr", "2a", 0.25, 0.25, 0], ["Ge", "8l", 0.5165, 0.25, 0.5], ["O", "8m", 0.1264, 0.8736, 0.3361], ["O", "16n", 0.073, 0.1683, 0.2374]], "relaxed_in": "r²SCAN+U (U = 1.7 eV on Mn)", "starting_structure": "a calculated one from the Open Quantum Materials Database"}, "ground_state": {"method": "r²SCAN+U", "program": "dft", "energy_above_hull_meV_per_atom": 0, "magnetic_order": "antiferromagnetic"}, "notes_on_the_results": {"notes": ["By Löwdin's projections, Mn's d orbitals hold 5.20 electrons, and dxy + dx²−y² − (dxz + dyz)/2 − dz² is +0.04, with z along the axis of Vzz. These counts move charge from anions to cations, so they compare only between sites with like neighbours, and to about 0.03 electron. A positive imbalance makes Vzz more positive, but uneven p orbitals, which aren't counted, often outweigh it.", "Where the asymmetry is near 1, Vzz's sign and axis say little."]}, "run_times": {"this_property": ["r²SCAN+U single point with electric field gradients (38 atoms, 80 k-points, spin-polarised): 41 s on 16 vCPUs (AMD EPYC).", "r²SCAN+U single point (38 atoms, 80 k-points, spin-polarised): 36 s on 16 vCPUs (AMD EPYC).", "Together these used 21 vCPU-minutes."]}}